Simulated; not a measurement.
{"formula": "SrMnO3", "space_group": "P6_3/mmc", "property": "orbital make-up of the electronic states", "method": {"name": "r²SCAN+U (U = 1.7 eV on Mn), with Löwdin's projections of the states", "program": "our DFT code", "known_error": "In our tests on eleven compounds of Cr to Ni, VASP's U, which acts on other orbitals than our DFT code's, gave the d states 1 to 9 points more of the valence edge, in one made the lowest empty state another band's, and moved the d states' centre up by up to 0.4 eV and the anion's p down by up to 0.6 in the five where those were compared, while another choice of orbitals often changes a share by 10 to 60% of itself."}, "notes": ["Our DFT code projects the states on free atoms' orbitals, made orthogonal by Löwdin's method, and our own script averages over energy, so counts and shares are approximate.", "A shell's centre is the mean energy of the middle 80% of its filled states, over all its element's atoms, and its marks are the means around their 10% and 90% points. Its count includes its share of the bonds, so a formally empty shell has one too.", "What a shell has below the lowest energy that is counted, as in the 2s bands of N, O and F, is left out, so its count can be short.", "Energies are from the valence-band top, and states are counted down to −12 eV. A shell may have gaps between its marks, so its centre is a mean and needn't be a level. Weight in a distant band can pull a mark far out, and the centre too.", "The U lowers the filled states of the shell that it acts on and raises the empty ones, so these figures depend on its size.", "The shares of the highest filled and the lowest empty state are means over any states that are degenerate with them. Those within 0.3 eV can differ, since a flatter band nearby can outweigh that state.", "The rest of the states lies in shells that aren't named, such as most elements' outer s, or in no orbital, as between the atoms. Most metals' empty p shells aren't projected on, so their neighbours' counts and shares take in part of that weight.", "The empty d shell of Sr is projected on for the shares, and not for the counts.", "The d shell of Sr is wide enough to take in part of the neighbours' states, so its weight in the filled states can be too high.", "The remaining notes are on the crystal's structure and ground state.", "In our tests on oxides, the gap in r²SCAN with a U missed measured ones by 0.5 eV on average, and was about as often too wide as too narrow.", "r²SCAN+U can choose the wrong magnetic order, or give one to a crystal that really has none."], "structure": {"cell": {"a": 5.448, "c": 9.077}, "sites": [["Sr", "2a", 0, 0, 0], ["Sr", "2c", "1/3", "2/3", 0.25], ["Mn", "4f", "1/3", "2/3", 0.6131], ["O", "6g", 0.5, 0, 0], ["O", "6h", 0.8189, 0.6378, 0.25]], "relaxed_in": "r²SCAN+U (U = 1.7 eV on Mn)", "starting_structure": "a measured one from the Crystallography Open Database"}, "values": {"filled_shells": {"Mn 3d": {"electrons_per_atom": 4.8, "centre_eV": -3.91, "lower_mark_eV": -5.5, "upper_mark_eV": -1.0}, "O 2p": {"electrons_per_atom": 5.1, "centre_eV": -2.45, "lower_mark_eV": -5.1, "upper_mark_eV": -0.5}}, "shares_within_0.3_eV_of_the_valence_band_top_percent": {"O 2p": 95, "Mn 3d": 3, "Sr 4d": 1, "the rest": 1}, "shares_within_0.3_eV_of_the_conduction_band_bottom_percent": {"Mn 3d": 60, "O 2p": 31, "Sr 4d": 3, "the rest": 6}, "shares_of_the_highest_filled_state_percent": {"O 2p": 99, "the rest": 1}, "shares_of_the_lowest_empty_state_percent": {"Mn 3d": 63, "O 2p": 26, "Sr 4d": 6, "the rest": 5}}, "ground_state": {"method": "r²SCAN+U", "program": "our DFT code", "energy_above_hull_meV_per_atom": 0, "magnetic_order": "antiferromagnetic"}, "run_times": {"this_property": ["Our DFT code, r²SCAN+U single point with density of states, 2 runs (20 atoms, 108 k-points, 864-point k-mesh for the density of states, spin-polarised): 83 to 89 s each on 16 vCPUs (AMD EPYC).", "Of these, the runs added for the analysis of the shells used 24 vCPU-minutes.", "Of these, the runs added for the analysis of the band edges used 22 vCPU-minutes."]}}